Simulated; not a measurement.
{"formula": "Mg2InNbN4", "space_group": "Pmn2_1", "property": "spin–orbit splittings at the band edges", "method": {"name": "r²SCAN with spin–orbit coupling", "program": "dft", "known_error": "In our tests on 11 semiconductors with no atom heavier than tellurium, r²SCAN's split-off energies were typically 5% under the measured ones (in Carrier and Wei, arXiv:cond-mat/0403409), while its gaps are usually too narrow, and its spin splittings have had only one test against measurement (Sakano et al., arXiv:1205.3005)."}, "notes": ["The bands, and so the gap, were made self-consistent with spin–orbit coupling, with no atom moved.", "Coordinates of k are in the reciprocal axes of the conventional cell.", "The remaining notes are on the crystal's structure and ground state.", "The gap in r²SCAN is typically 20 to 30% too narrow, by our tests."], "structure": {"cell": {"a": 6.859, "b": 5.931, "c": 5.389}, "sites": [["Mg", "4b", 0.2488, 0.1661, 0], ["In", "2a", 0, 0.3347, 0.4992], ["Nb", "2a", 0, 0.6707, 0.9949], ["N", "2a", 0, 0.3538, 0.0951], ["N", "2a", 0, 0.6785, 0.6355], ["N", "4b", 0.2335, 0.8289, 0.1095]], "relaxed_in": "r²SCAN", "starting_structure": "a calculated one from the Alexandria database"}, "values": {"r²SCAN_gap_without_the_coupling_eV": 3.0, "r²SCAN_gap_with_the_coupling_eV": 3.0, "valence_top_at": "zone-boundary point k = (0, 0.5, 0)", "conduction_bottom_at": "Γ", "valence_spin_splitting_meV": 0, "valence_spin_splitting_coefficient_α_eV_Å": "under 0.05", "conduction_spin_splitting_meV": 0, "conduction_spin_splitting_coefficient_α_eV_Å": "under 0.05"}, "ground_state": {"method": "r²SCAN", "program": "dft", "energy_above_hull_meV_per_atom": 34, "magnetic_order": "none"}, "notes_on_the_results": {"notes": ["Without the coupling, neither edge is a threefold level that lies clear of the other bands, so no split-off energy is given.", "Spins at the valence edge: the band's two branches lie within 1 meV of each other. Near the zone-boundary point k = (0, 0.5, 0) they have no splitting that is linear in k, or one with a coefficient under 0.05 eV Å. The fit gives about 0.011, which is too small to be resolved here.", "Spins at the conduction edge: the band's two branches lie within 1 meV of each other. Near Γ they have no splitting that is linear in k, or one with a coefficient under 0.05 eV Å. The fit gives about 0.019, which is too small to be resolved here."]}, "run_times": {"this_property": ["r²SCAN+SOC single point with band energies (16 atoms, 48 k-points, with a search for the band edges over many further k-points): 47 s on 16 vCPUs (AMD EPYC)."]}}